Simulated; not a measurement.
{"formula": "ZrSe2", "space_group": "P2_1/m", "property": "infrared spectrum", "method": {"name": "r²SCAN, from the harmonic vibrations at Γ and the Born charges", "program": "dft", "known_error": "In our tests of r²SCAN on 200 measured infrared and Raman lines of 41 crystals, half of the frequencies were within 1.6% and nine in ten within 7%, soft ones worst, but no intensity was compared with a measurement."}, "notes": ["By symmetry, the optical modes are 6Ag + 3Bg, seen in Raman spectra alone; and 2Au + 4Bu, seen in infrared spectra alone.", "Only a few kinds of bond are examined in naming a mode's motion, so it may also stretch others.", "The lines are at their harmonic, transverse frequencies. Stability away from Γ wasn't calculated. Intensities are areas, averaged over directions and for a mole of the formula as it's written. A relative one has the largest as 100, and is null where symmetry forbids the line. Brackets give the direction of the field that is absorbed. Only the main shares of the kinetic energy are given."], "structure": {"cell": {"a": 5.414, "b": 3.97, "c": 6.935, "beta": 107.93}, "sites": [["Zr", "2e", 0.1346, 0.25, 0.2737], ["Se", "2e", 0.7232, 0.25, 0.4308], ["Se", "2e", 0.7281, 0.25, 0.9352]], "relaxed_in": "r²SCAN", "starting_structure": "a calculated one from the Alexandria database"}, "values": {"infrared_active_lines": 6, "strongest_line_cm-1": 187, "its_intensity_km_per_mol": 483, "total_intensity_km_per_mol": 1173, "highest_polar_longitudinal_frequency_cm-1": 261, "lines": [{"frequency_cm-1": 89, "symmetry": "Bg", "relative_intensity": null, "raman_active": true, "kinetic_energy": "Zr 52%, Se 48%"}, {"frequency_cm-1": 99, "symmetry": "Ag", "relative_intensity": null, "raman_active": true, "kinetic_energy": "Se 52%, Zr 48%"}, {"frequency_cm-1": 111, "symmetry": "Ag", "relative_intensity": null, "raman_active": true, "kinetic_energy": "Se 59%, Zr 41%"}, {"frequency_cm-1": 123, "symmetry": "Au (∥ b)", "relative_intensity": 1, "raman_active": false, "kinetic_energy": "Se 98%"}, {"frequency_cm-1": 127, "symmetry": "Bu (⊥ b)", "relative_intensity": 10, "raman_active": false, "kinetic_energy": "Se 99%"}, {"frequency_cm-1": 147, "symmetry": "Bg", "relative_intensity": null, "raman_active": true, "kinetic_energy": "Se 92%"}, {"frequency_cm-1": 167, "symmetry": "Ag", "relative_intensity": null, "raman_active": true, "kinetic_energy": "Se 91%"}, {"frequency_cm-1": 181, "symmetry": "Ag", "relative_intensity": null, "raman_active": true, "kinetic_energy": "Se 98%"}, {"frequency_cm-1": 187, "symmetry": "Bu (⊥ b)", "relative_intensity": 100, "raman_active": false, "kinetic_energy": "Zr 55%, Se 45%", "motion": "stretches Zr–Se"}, {"frequency_cm-1": 195, "symmetry": "Au (∥ b)", "relative_intensity": 78, "raman_active": false, "kinetic_energy": "Zr 61%, Se 39%", "motion": "stretches Zr–Se"}, {"frequency_cm-1": 196, "symmetry": "Bg", "relative_intensity": null, "raman_active": true, "kinetic_energy": "Se 60%, Zr 40%", "motion": "stretches Zr–Se"}, {"frequency_cm-1": 209, "symmetry": "Bu (⊥ b)", "relative_intensity": 15, "raman_active": false, "kinetic_energy": "Se 88%"}, {"frequency_cm-1": 214, "symmetry": "Ag", "relative_intensity": null, "raman_active": true, "kinetic_energy": "Se 73%, Zr 27%", "motion": "stretches Zr–Se"}, {"frequency_cm-1": 226, "symmetry": "Bu (⊥ b)", "relative_intensity": 38, "raman_active": false, "kinetic_energy": "Zr 59%, Se 41%", "motion": "stretches Zr–Se"}, {"frequency_cm-1": 238, "symmetry": "Ag", "relative_intensity": null, "raman_active": true, "kinetic_energy": "Zr 73%, Se 27%", "motion": "stretches Zr–Se"}]}, "ground_state": {"method": "r²SCAN", "program": "dft", "energy_above_hull_meV_per_atom": 72, "magnetic_order": "none"}, "notes_on_the_results": {"notes": ["The Born charges, as means over directions and each element's atoms, are 4.64 for Zr and −2.32 for Se. A line's dipole needn't follow from the mean Born charges, since their principal values run from 3.33 to 5.83 for Zr and from −3.21 to −0.70 for Se.", "The remaining notes are on the crystal's structure and ground state.", "The crystal lies 72 meV per atom above another structure of this formula, one from the Materials Project in space group P-3m1.", "At its size, the gap in r²SCAN is typically 20 to 40% too narrow, by our tests, and can be under half the real one."]}, "run_times": {"this_property": ["r²SCAN DFPT Γ-point phonons, permittivity and Born charges with their ground state (6 atoms, 168 k-points, 672-point k-mesh for the density and further k-points of its own for the field's response): 1.9 min on 16 vCPUs (Intel Xeon)."]}}